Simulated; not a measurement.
{"series": "Cu(CH3CH(CH2)CH3)* → Cu* + CH3CH(CH2)CH3* (CH3CH(CH2)CH3 is isobutyl, C4H9), on the clean faces of conductors", "what_changes": "the face", "about": "These values are gathered from the members' own records, and the series may have further members that aren't given here. A pair of members is compared in the methods that have both. The methods disagree on it if two put it in opposite orders, each by more than any stated margin, and it's otherwise too close to tell if one is within that margin. Signs are counted likewise. A percentage is null where the mean size is within the margin. Agreement between methods doesn't show that they're right.", "quantities": [{"quantity": "the reaction's energy, in eV", "methods_and_checks": ["Plane-wave PAW DFT. rev-vdW-DF2 made the structures and vibrations, from starts that learned potentials proposed, and r²SCAN+rVV10, optB88-vdW and RPBE are single points on those structures. optB88-vdW is close kin to rev-vdW-DF2, so their agreement shows little, and RPBE has no dispersion, so it binds large fragments too weakly. A star marks what is adsorbed. Each fragment is alone in its cell on a clean face, where a film that grows is crowded and rough. Energies are electronic, with no zero-point energy unless they say so. Against 9 binding energies of H, O and small molecules on Ru, Rh and Ir, derived from measurements, the mean absolute error was 0.33 eV (29% of the mean size) in rev-vdW-DF2, 0.49 (43%) in r²SCAN+rVV10, 0.33 (29%) in optB88-vdW and 0.29 (25%) in RPBE. In rev-vdW-DF2, all of them were too strong. RPBE's error is mostly that of NH₃ and two alkanes, which it binds too weakly or not at all. In rev-vdW-DF2, 7 differences between them of over 0.2 eV (0.61 on average) were 25% off, and 100% had the right sign. So rev-vdW-DF2 missed our pass mark (0.2 eV and 25%, with differences under 50% off and 85% right in sign). Trends between faces are barely tested. No measured case had a halogen, a precursor or a large ligand, or was on Mo or a compound. In all 26 whole reactions that were checked against tabulated enthalpies (of metal halides, carbonyls and RuO₄), all four methods put the way from the gaseous precursor to the film too far uphill, by a mean 1.6 to 1.9 eV a molecule (47% to 57% of the mean size). Their spread doesn't show this error, and how it's shared among the steps is unknown."], "members": [{"member": "η₂-CuAl(001)", "rev-vdW-DF2": 0.03, "r²SCAN+rVV10": 0.28, "optB88-vdW": -0.06, "RPBE": 0.03}, {"member": "θ-CuAl₂(001)", "note": "Cu* moves distant atoms of the slab by up to 0.63 Å, so its energy may include a change of the face itself.", "rev-vdW-DF2": -0.07, "r²SCAN+rVV10": -0.14, "optB88-vdW": -0.14, "RPBE": 0.01}, {"member": "θ-CuAl₂(101)", "rev-vdW-DF2": -0.25, "r²SCAN+rVV10": -0.21, "optB88-vdW": -0.28, "RPBE": -0.43}], "agreement": {"margin": 0.05, "all methods but RPBE": {"on_each_member's_sign": {"agree": 2, "disagree": 1}, "on_each_pair's_order": {"agree": 3, "disagree": 0}}, "all methods": {"on_each_member's_sign": {"agree": 1, "disagree": 1, "too_close_to_tell": 1}, "on_each_pair's_order": {"agree": 2, "disagree": 0, "too_close_to_tell": 1}}, "r²SCAN+rVV10 against rev-vdW-DF2": {"on_each_member's_sign": {"agree": 2, "disagree": 0, "too_close_to_tell": 1}, "on_each_pair's_order": {"agree": 3, "disagree": 0}, "mean_difference": 0.0733, "mean_absolute_difference_as_percent_of_the_mean_size": 102.9, "mean_absolute_difference_in_changes_between_members_as_percent_of_their_mean_size": 114.3}, "optB88-vdW against rev-vdW-DF2": {"on_each_member's_sign": {"agree": 2, "disagree": 0, "too_close_to_tell": 1}, "on_each_pair's_order": {"agree": 3, "disagree": 0}, "mean_difference": -0.0633, "mean_absolute_difference_as_percent_of_the_mean_size": 54.3, "mean_absolute_difference_in_changes_between_members_as_percent_of_their_mean_size": 21.4}, "RPBE against rev-vdW-DF2": {"on_each_member's_sign": {"agree": 1, "disagree": 0, "too_close_to_tell": 2}, "on_each_pair's_order": {"agree": 2, "disagree": 0, "too_close_to_tell": 1}, "mean_difference": -0.0333, "mean_absolute_difference_as_percent_of_the_mean_size": 74.3, "mean_absolute_difference_in_changes_between_members_as_percent_of_their_mean_size": 92.9}}}, {"quantity": "the barrier, as the rise from the reactants to the highest of them, the top and the products, in eV", "methods_and_checks": ["Plane-wave PAW DFT. rev-vdW-DF2 made the structures and vibrations, from starts that learned potentials proposed, and r²SCAN+rVV10, optB88-vdW and RPBE are single points on those structures. optB88-vdW is close kin to rev-vdW-DF2, so their agreement shows little, and RPBE has no dispersion, so it binds large fragments too weakly. A star marks what is adsorbed. Each fragment is alone in its cell on a clean face, where a film that grows is crowded and rough. Energies are electronic, with no zero-point energy unless they say so. Against 15 barriers of small molecules on Ru, Rh, Ir and NiAl, derived from measurements (three are those of functionals that match molecular beams, one of them RPBE), the mean absolute error was 0.41 eV (46% of the mean size) in rev-vdW-DF2, 0.50 (55%) in r²SCAN+rVV10, 0.35 (39%) in optB88-vdW and 0.16 (18%) in RPBE. On average rev-vdW-DF2 put the 7 from the gas 0.56 eV (77%) too low, the 5 splittings on the surface 0.29 eV (31%) too low and the 3 recombinations 0.28 eV (22%) too high. In rev-vdW-DF2, 29 differences between them of over 0.2 eV (0.87 on average) were 58% off, and 86% had the right sign. So rev-vdW-DF2 missed our pass mark (0.2 eV and 25%, with differences under 50% off and 85% right in sign). RPBE met it. Trends between faces are barely tested. No measured case had a halogen, a precursor or a large ligand, or was on Mo or a silicide. In all 26 whole reactions that were checked against tabulated enthalpies (of metal halides, carbonyls and RuO₄), all four methods put the way from the gaseous precursor to the film too far uphill, by a mean 1.6 to 1.9 eV a molecule (47% to 57% of the mean size). Their spread doesn't show this error, and how it's shared among the steps is unknown."], "members": [{"member": "η₂-CuAl(001)", "rev-vdW-DF2": 0.7, "r²SCAN+rVV10": 0.86, "optB88-vdW": 0.62, "RPBE": 0.71}, {"member": "θ-CuAl₂(001)", "note": "Cu* moves distant atoms of the slab by up to 0.63 Å, so its energy may include a change of the face itself.", "rev-vdW-DF2": 0.45, "r²SCAN+rVV10": 0.58, "optB88-vdW": 0.38, "RPBE": 0.49}, {"member": "θ-CuAl₂(101)", "note": "On the lowest proposed path DFT couldn't converge this step's saddle, so the barrier is only an estimate, which may be too high or too low. The top moves an atom of the slab by 1.03 Å, so it doesn't simply lie on the face as that was cut.", "rev-vdW-DF2": 0.0, "r²SCAN+rVV10": 0.17, "optB88-vdW": 0.0, "RPBE": 0.0}], "agreement": {"margin": 0.05, "all methods but RPBE": {"on_each_member's_sign": {"agree": 2, "disagree": 0, "too_close_to_tell": 1}, "on_each_pair's_order": {"agree": 3, "disagree": 0}}, "all methods": {"on_each_member's_sign": {"agree": 2, "disagree": 0, "too_close_to_tell": 1}, "on_each_pair's_order": {"agree": 3, "disagree": 0}}, "r²SCAN+rVV10 against rev-vdW-DF2": {"on_each_member's_sign": {"agree": 2, "disagree": 0, "too_close_to_tell": 1}, "on_each_pair's_order": {"agree": 3, "disagree": 0}, "mean_difference": 0.153, "mean_absolute_difference_as_percent_of_the_mean_size": 40.0, "mean_absolute_difference_in_changes_between_members_as_percent_of_their_mean_size": 5.7}, "optB88-vdW against rev-vdW-DF2": {"on_each_member's_sign": {"agree": 2, "disagree": 0, "too_close_to_tell": 1}, "on_each_pair's_order": {"agree": 3, "disagree": 0}, "mean_difference": -0.05, "mean_absolute_difference_as_percent_of_the_mean_size": 13.0, "mean_absolute_difference_in_changes_between_members_as_percent_of_their_mean_size": 11.4}, "RPBE against rev-vdW-DF2": {"on_each_member's_sign": {"agree": 2, "disagree": 0, "too_close_to_tell": 1}, "on_each_pair's_order": {"agree": 3, "disagree": 0}, "mean_difference": 0.0167, "mean_absolute_difference_as_percent_of_the_mean_size": 4.3, "mean_absolute_difference_in_changes_between_members_as_percent_of_their_mean_size": 5.7}}}]}